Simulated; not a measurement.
{"formula": "LaYMg2", "space_group": "P4/mmm", "property": "orbital make-up of the electronic states", "method": {"name": "r²SCAN, with Löwdin's projections of the states", "program": "our DFT code", "known_error": "In our tests on 61 crystals, our DFT code and VASP agreed within 0.05 eV on a centre and 1 point on a share nine times in ten, but another choice of orbitals often changes a share by 10 to 60% of itself, and typically moves a centre by 0.1 eV, or by 0.3 for an early metal's d and 0.7 for a metal's p."}, "notes": ["Our DFT code projects the states on free atoms' orbitals, made orthogonal by Löwdin's method, and our own script averages over energy, so counts and shares are approximate.", "A shell's centre is the mean energy of the middle 80% of its filled states, over all its element's atoms, and its marks are the means around their 10% and 90% points. Its count includes its share of the bonds, so a formally empty shell has one too.", "Energies are from the Fermi level, and states are counted down to −12 eV, or −17 for La 5d and Y 4d. A shell may have gaps between its marks, so its centre is a mean and needn't be a level. Weight in a distant band can pull a mark far out, and the centre too.", "Densities of states are of both spins, and are converged to about 5%, except beside narrow peaks and in dips. Those at the Fermi level are averaged over about 0.1 eV, so beside a steep edge they take in its tail.", "The rest of the states lies in shells that aren't named, such as most elements' outer s, or in no orbital, as between the atoms. Most metals' empty p shells aren't projected on, so their neighbours' counts and shares take in part of that weight.", "The d shells of La and Y are wide enough to take in part of the neighbours' states, so their weight in the filled states and at the Fermi level can be too high.", "The f shell of La is empty in the free atom, so its count is mixed in from other states, and its weight in the filled states and at the Fermi level depends much on the projection."], "caution": "The crystal's structure or ground state is in some doubt; see the notes after the results.", "structure": {"cell": {"a": 5.507, "c": 3.882}, "sites": [["La", "1a", 0, 0, 0], ["Y", "1c", 0.5, 0.5, 0], ["Mg", "2e", 0, 0.5, 0.5]], "relaxed_in": "r²SCAN", "starting_structure": "a calculated one from the Alexandria database"}, "values": {"filled_shells": {"La 5d": {"electrons_per_atom": 2.9, "centre_eV": -1.2, "lower_mark_eV": -2.9, "upper_mark_eV": -0.2}, "La 4f": {"electrons_per_atom": 0.1, "centre_eV": -0.68, "lower_mark_eV": -1.7, "upper_mark_eV": -0.1}, "Y 4d": {"electrons_per_atom": 2.3, "centre_eV": -1.09, "lower_mark_eV": -2.7, "upper_mark_eV": -0.2}}, "states_at_the_fermi_level_per_eV_per_atom": 0.87, "mean_states_per_eV_per_atom_in_ranges_from_the_fermi_level": {"−1.5 to 0 eV": 0.88, "−0.3 to 0 eV": 0.79, "0 to 0.3 eV": 1.09, "0 to 1.5 eV": 0.94}, "shares_at_the_fermi_level_percent": {"La 5d": 39, "Y 4d": 35, "La 4f": 3, "the rest": 22}, "states_at_the_fermi_level_per_eV_per_atom_of_its_element": {"La 5d": 1.38, "La 4f": 0.11, "Y 4d": 1.23}}, "ground_state": {"method": "r²SCAN", "program": "our DFT code", "energy_above_hull_meV_per_atom": 14, "magnetic_order": "antiferromagnetic"}, "notes_on_the_results": {"notes": ["Within 1.5 eV of the Fermi level the density of states, per eV and atom and averaged over about 0.1 eV, is highest (1.49) at +1.15 eV. Within 1.5 eV of the Fermi level it is lowest (0.40) at +0.70 eV.", "The remaining notes are on the crystal's structure and ground state.", "Another structure of this formula, one from the Materials Project in space group Fm-3m, lies 12 meV per atom below the crystal.", "Only some starts reach its moments, and DFT often gives such a metal moments that the real one lacks, so this one's may not be real."]}, "run_times": {"this_property": ["Our DFT code, r²SCAN single point with density of states (8 atoms, 225 k-points, 1,377-point k-mesh for the density of states, spin-polarised): 27 s on 16 vCPUs (Intel Xeon)."]}}